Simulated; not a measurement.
{"step": "RhCl2* → RhCl* + Cl*", "face": "MnP-type RhSi(011)", "about": "Part of a network of reactions for the thermal atomic layer deposition of RhSi on itself. The slab was cut from the crystal at rev-vdW-DF2's lattice (a = 5.570, b = 3.107, c = 6.393 Å), and is 7.0 Å thick, with its lowest 50% of atoms held and Si outermost. In rev-vdW-DF2 it had the lowest surface energy of 38 endings of 9 low-index faces that aren't polar, each in its smallest cell, at chemical potentials midway between those of the film's equilibria with its two neighbouring solids. In rev-vdW-DF2's tests of this slab with Cl, CO and an adatom, a finer k-mesh than the energies' moved an energy of adsorption by up to 0.02 eV (1.2%), and more held layers by 0.05 eV (3.8%), where the percentages are of those energies' mean size. The film is taken to be this form of the crystal, though it may grow in another, or be amorphous.", "method": "Plane-wave PAW DFT in our DFT code. rev-vdW-DF2 made the structures and vibrations, from starts that learned potentials proposed, and r²SCAN+rVV10, optB88-vdW and RPBE are single points on those structures. optB88-vdW is close kin to rev-vdW-DF2, so their agreement shows little, and RPBE has no dispersion, so it binds large fragments too weakly. A star marks what is adsorbed. Each fragment is alone in its cell on a clean face, where a film that grows is crowded and rough. Energies are electronic, with no zero-point energy unless they say so. The slab is Rh48Si48, with its lowest 48 atoms held, in a cell of 1.58 nm² by 22.5 Å, with a dipole correction. Its k-mesh is 2×2 shifted for structures and 2×2 shifted for energies, which are extrapolated from a Gaussian smearing of 0.2 eV. Each energy had a search for lower electronic states. rev-vdW-DF2's also tested for a magnet, and the other methods have spin only where it found one. Wavenumbers are with the slab held still, so by the reduced mass the stretch of a bond to one of its atoms is too low, by up to about half where that atom is much the lighter. Reactants and products are each at their lowest found, and apart, from runs that aren't among those timed here. Atoms count as bonded within 1.22 times the sum of their covalent radii plus 0.1 Å, and hollows of different stacking aren't told apart.", "search": "The learned potential PET-MAD began 18 scans and 40 guesses with the bonds half made, and refined the lowest, which it also tried at 24 other places. Another learned potential climbed from 32 copies of the lowest tops. DFT tried 3 of the lowest paths, and a lower one may exist. Moves between sites and conformers are taken to be faster than the step. One calculator jumped between all these structures, which is the likely cause of any warning on its trajectory's energy.", "known_errors": ["Against 15 barriers of small molecules on Ru, Rh, Ir and NiAl, derived from measurements (three are those of functionals that match molecular beams, one of them RPBE), the mean absolute error was 0.41 eV (46% of the mean size) in rev-vdW-DF2, 0.50 (55%) in r²SCAN+rVV10, 0.35 (39%) in optB88-vdW and 0.16 (18%) in RPBE. On average rev-vdW-DF2 put the 7 from the gas 0.56 eV (77%) too low, the 5 splittings on the surface 0.29 eV (31%) too low and the 3 recombinations 0.28 eV (22%) too high. In rev-vdW-DF2, 29 differences between them of over 0.2 eV (0.87 on average) were 58% off, and 86% had the right sign. So rev-vdW-DF2 missed our pass mark (0.2 eV and 25%, with differences under 50% off and 85% right in sign). RPBE met it. Trends between faces are barely tested. No measured case had a halogen, a precursor or a large ligand, or was on Mo or a silicide.", "In all 26 whole reactions that were checked against tabulated enthalpies (of metal halides, carbonyls and RuO₄), all four methods put the way from the gaseous precursor to the film too far uphill, by a mean 1.6 to 1.9 eV a molecule (47% to 57% of the mean size). Their spread doesn't show this error, and how it's shared among the steps is unknown.", "A random 162 steps were searched again on PET-MAD alone, about three times as hard and from another seed. In rev-vdW-DF2 its top was over 0.1 eV lower (about 14% of a typical barrier) in 24, and that much higher in 11. Only 10 of the lower ones were converged saddles that lead to the products, and those were at most 0.5 eV lower.", "As a test of the program alone, VASP made r²SCAN+rVV10 single points on the same structures for 1099 steps of smaller fragments without spin. Its barriers differed from our DFT code's by a mean 0.004 eV (0.6% of their mean size), and by at most 0.03."], "outcome": "In DFT a rough band between a minimum of the reactants and one of the products showed no saddle above both, so the top is the highest minimum on it.", "top_above_the_reactants_eV": {"rev-vdW-DF2": -0.03, "r²SCAN+rVV10": -0.02, "optB88-vdW": -0.05, "RPBE": -0.29, "range": "0.27 eV, of values near zero (0.03 eV without RPBE)"}, "reaction_energy_eV": {"rev-vdW-DF2": -0.42, "r²SCAN+rVV10": -0.45, "optB88-vdW": -0.46, "RPBE": -0.67, "range": "0.25 eV, 50% of their mean size (0.04 eV without RPBE)", "signs": "agree"}, "rates": {"about": "By transition-state theory, at kT/h over the highest in free energy of the top and the two sides, with no tunnelling, diffusion or count of equivalent paths. Where two fragments meet, a constant is per site, and is to be multiplied by both coverages. The adsorbate's atoms vibrate harmonically on a rigid slab, with imaginary modes and those under 50 cm⁻¹ raised to that, which understates the entropy of what is loosely bound.", "°C": [200, 300, 400], "forward": "In every method its free energy only falls, so it's at the theory's ceiling of kT/h, about 1e13 per s.", "backward": {"rev-vdW-DF2_zero_point_change_to_the_top_eV": -0.01, "rev-vdW-DF2_prefactor_over_the_top_at_300_°C_per_s": "1.9e+13", "log10_rate_constant_per_s": {"rev-vdW-DF2": [8.3, 9.2, 9.8], "r²SCAN+rVV10": [7.9, 8.9, 9.5], "optB88-vdW": [7.8, 8.8, 9.4], "RPBE": [5.6, 7.0, 7.9], "range": [2.7, 2.2, 1.9], "range_without_RPBE": [0.5, 0.4, 0.4]}}}, "in_rev-vdW-DF2": {"apart": {"RhCl2*": "Rh to 4 Rh and 2 Si; Cl to 1 Rh (×2)", "RhCl*": "Rh to 4 Rh and 2 Si", "Cl*": "Cl to 1 Si"}, "along_the_path": {"before": {"eV_against_the_top_on_the_structures_mesh": 0.0, "parting_Rh1–Cl3_Å": 2.74, "bonded": "Rh to 4 Rh and 2 Si; Cl to 1 Si (×2)"}, "top": {"eV_against_the_top_on_the_structures_mesh": 0.0, "parting_Rh1–Cl3_Å": 2.74, "bonded": "Rh to 4 Rh and 2 Si; Cl to 1 Si (×2)"}, "after": {"eV_against_the_top_on_the_structures_mesh": -0.11, "parting_Rh1–Cl3_Å": 4.09, "bonded": "Rh to 4 Rh and 2 Si; Cl to 1 Si (×2)"}}, "at_the_top": {"bonds_to_the_slab_Å": {"Rh1–Si(s)": [2.35, 2.41], "Rh1–Rh(s)": [2.73, 2.73, 2.83, 3.0], "Cl2–Si(s)": [2.22], "Cl3–Si(s)": [2.22]}, "own_bonds_Å": {"Rh1–Cl2": 2.52, "Rh1–Cl3": 2.74}, "bader_charge_e": -1.45, "bader_charges_e": {"Rh1": -0.18, "Cl2": -0.61, "Cl3": -0.65}, "work_function_eV": {"clean": 4.84, "with_it": 5.06}, "d_band_centre_of_the_bonded_atoms_when_clean_eV": -2.06, "largest_move_of_a_slab_atom_Å": 0.35, "wavenumbers_cm-1": "40 67 87 90 102 147 174 250 271", "structure_Å": "Rh1 0.00 0.00 0.92; Cl2 -1.57 1.14 2.52; Cl3 2.09 -1.19 2.24; Si(s) -0.04 0.09 -1.49; Rh(s) 0.13 2.44 -0.82; Rh(s) 0.65 -2.13 -0.82; Rh(s) -1.98 -1.13 -0.59; Rh(s) 2.21 0.49 -0.60; Si(s) -1.87 1.29 0.33; Si(s) 2.85 -1.69 0.21"}}, "notes": ["In rev-vdW-DF2, optB88-vdW, RPBE the top lies below the reactants or the products, so the barrier is only the rise to the higher of those."], "run_times": ["a search for a fragment's poses with the learned potential PET-MAD (99 atoms): 628 s on 16 vCPUs (AMD EPYC).", "a search for a step's saddles with the learned potential PET-MAD (99 atoms): 738 s on 16 vCPUs (AMD EPYC).", "rev-vdW-DF2 search for a saddle and its ends in our DFT code, with the learned potential PET-MAD choosing the steps, 2 runs (99 atoms): 699 to 933 s each on 16 vCPUs (AMD EPYC).", "rev-vdW-DF2 relaxation of a slab in our DFT code (96 atoms): 34 s on 16 vCPUs (AMD EPYC).", "rev-vdW-DF2 single point on a slab in our DFT code, with a search for lower electronic states, 3 runs (96 to 99 atoms): 20 to 236 s each on 16 vCPUs (AMD EPYC).", "r²SCAN+rVV10 single point on a slab in our DFT code, with a search for lower electronic states, 2 runs (96 to 99 atoms): 98 to 101 s each on 16 vCPUs (AMD EPYC).", "optB88-vdW single point on a slab in our DFT code, with a search for lower electronic states, 2 runs (96 to 99 atoms): 34 to 39 s each on 16 vCPUs (AMD EPYC).", "RPBE single point on a slab in our DFT code, with a search for lower electronic states, 2 runs (96 to 99 atoms): 19 to 25 s each on 16 vCPUs (AMD EPYC).", "searches for saddles and their ends with a learned potential, and not DFT (99 atoms): 22 s on one shared H100.", "rev-vdW-DF2 force constants of an adsorbate by finite differences in our DFT code (99 atoms): 486 s on 16 vCPUs (AMD EPYC)."]}